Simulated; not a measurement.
{"material": "amorphous Si₆₁K₂₈B₁₁ oxide", "family": "silicate glasses and oxynitrides", "design": {"base": "Si", "second": "K", "second_percent": 28, "third": "B", "third_percent": 11, "fourth": null, "fourth_percent": 0, "nitrogen": 0}, "nominal_atomic_percent": {"B": 4.36, "K": 11.09, "O": 60.4, "Si": 24.16}, "method": "One cell of this glass, which learned potentials quenched from the melt and DFT then relaxed. One cell's values scatter about the glass's. Springs kept the hot anions from pairing. So fast a quench leaves more disorder than a real glass has, and the composition may really crystallise or unmix. VASP then calculated the cells in r²SCAN+rVV10 at one k-point, without spin. A cell counts as relaxed if no force is over 0.15 eV/Å. A learned potential proposes how the ions follow a strain or a field, and directions in which it slides are pinned. That can leave one cell's modulus a fifth too high. The moduli are Voigt's averages, an upper bound. Neighbours are counted within 1.32 times the cation's usual distance to its three nearest anions, and their means are over the cations. The mean bond length averages each kind of bond's median. The formation energy is from the elements' crystals and molecules, whose runs had their own cutoff and k-meshes, with no correction. The electrons' responses are plain r²SCAN's. The spectrum is of independent electrons on a finer mesh, with the empty bands raised by HSE06's shift. Tauc's line is fitted where α is 30,000 to 200,000 per cm, and no gap is given where it ends well below the cells' lowest transitions. The index is at 633 nm, from ε∞ in a finite field, with that spectrum's dispersion.", "check_against_measurements": {"summary": "Against measurements on dense films and bulk glasses of oxides and oxynitrides, this method's mean error, and its root-mean-square error in a change, were: density 1% low and 5% (45 cases); Young's modulus 18% low and 21% (29 cases); index 1% high and 3% (34 cases); dielectric constant κ 3% low and 37% (76 cases); Tauc gap 13% low and 23% (31 cases, and 1 with no value). Over amorphous materials of all sorts, they were 1% high and 2% for 50 bond lengths, and 1% high and 13% for 53 coordination numbers. No formation energy or thermal conductivity was compared.", "properties": {"density": {"bar": "met", "least_change_taken_as_resolved": "12%"}, "Young's modulus": {"bar": "missed, with an error in a change of 21% (23% among films), against a bar of 11% and 64% for predicting no change", "least_change_taken_as_resolved": "26%"}, "refractive index": {"bar": "missed, with an error in a change of 4.1% among films, against a bar of 3.5% and 19% for predicting no change", "least_change_taken_as_resolved": "7%"}, "dielectric constant κ": {"bar": "missed, with an error in a change of 37% (45% among films), against a bar of 15% and 90% for predicting no change", "least_change_taken_as_resolved": "57%"}, "Tauc gap": {"bar": "missed, with an error in a change of 23%, against a bar of 9% and 39% for predicting no change", "least_change_taken_as_resolved": "26%"}, "mean bond length": {"bar": "missed, with an error in a change of 2.7% among films, against a bar of 2% and 22% for predicting no change", "least_change_taken_as_resolved": "4%"}, "mean coordination number": {"bar": "missed, with an error in a change of 13% (15% among films), against a bar of 10% and 69% for predicting no change", "least_change_taken_as_resolved": "17%"}}}, "atoms_in_the_cell": {"B": 5, "K": 11, "O": 61, "Si": 24}, "density_g_per_cm3": 2.262, "youngs_modulus_gpa": 36.499, "mean_coordination": 4.625, "mean_bond_length_angstrom": 2.094, "formation_energy_ev_per_atom": -2.812, "static_dielectric_constant": 5.946, "refractive_index": 1.478, "tauc_gap_ev": 6.436, "bulk_modulus_gpa": 23.202, "shear_modulus_gpa": 14.743, "electronic_dielectric_constant": 2.159, "hse06_gap_between_levels_at_gamma_ev": 5.26, "failures": [], "structure_from_the_learned_potential": {"cubic_cell_side_angstrom": 11.706, "positions_angstrom": {"B": [[3.415, 8.024, 4.891], [9.484, 3.956, 6.494], [3.468, 4.63, 6.052], [10.364, 5.429, 8.268], [7.178, 3.304, 6.061]], "K": [[9.69, 2.106, 3.757], [2.876, 10.722, 8.286], [10.803, 3.31, 10.66], [5.685, 6.261, 7.328], [10.47, 0.044, 7.769], [4.56, 3.364, 2.51], [2.665, 7.605, 1.177], [1.875, 6.567, 8.821], [6.631, 1.982, 9.252], [3.566, 11.18, 0.161], [1.051, 3.112, 6.88]], "O": [[11.127, 6.794, 4.267], [2.43, 7.226, 4.371], [3.04, 9.36, 5.092], [0.848, 5.049, 4.982], [8.776, 11.173, 3.233], [0.201, 11.164, 3.146], [11.58, 1.025, 5.366], [3.404, 4.723, 4.617], [2.271, 0.135, 4.587], [11.068, 4.432, 2.996], [8.273, 0.644, 0.923], [6.03, 4.458, 9.365], [0.922, 3.541, 1.017], [8.515, 3.002, 6.22], [9.927, 7.443, 11.104], [3.336, 8.733, 10.213], [0.916, 1.889, 3.03], [6.976, 6.801, 4.922], [0.871, 10.314, 0.632], [2.902, 1.695, 1.229], [10.249, 9.206, 4.172], [6.869, 10.19, 1.572], [11.553, 5.898, 0.839], [0.533, 8.59, 2.605], [1.826, 5.454, 2.583], [6.613, 0.013, 5.503], [7.242, 7.497, 1.282], [9.116, 1.479, 10.167], [5.466, 8.35, 3.042], [4.677, 11.003, 3.827], [7.737, 6.409, 10.038], [6.295, 9.152, 6.04], [7.575, 9.006, 3.94], [0.33, 1.144, 0.49], [7.244, 10.737, 7.972], [8.516, 8.794, 9.254], [6.389, 5.188, 0.253], [7.726, 10.968, 10.525], [9.323, 4.75, 7.574], [8.927, 5.524, 0.926], [5.077, 8.701, 0.466], [9.992, 6.743, 8.609], [2.577, 10.145, 2.577], [6.264, 2.612, 6.759], [4.32, 0.887, 7.317], [6.804, 4.263, 5.154], [6.579, 0.796, 2.935], [11.501, 4.871, 8.594], [3.73, 3.35, 6.523], [5.911, 9.262, 9.697], [9.941, 7.647, 2.04], [3.171, 5.623, 6.843], [8.718, 10.384, 5.858], [10.588, 4.009, 5.698], [10.251, 11.085, 11.392], [4.891, 1.786, 4.748], [9.14, 5.336, 4.34], [7.006, 5.247, 2.764], [5.159, 6.798, 10.281], [4.654, 7.6, 5.162], [0.77, 11.488, 9.885]], "Si": [[1.379, 1.988, 1.438], [9.021, 7.33, 9.745], [6.212, 8.702, 1.652], [6.314, 5.616, 10.35], [3.138, 10.595, 4.06], [7.621, 11.508, 2.129], [7.561, 5.451, 4.297], [10.878, 8.024, 3.303], [2.122, 5.642, 4.217], [7.35, 9.911, 9.384], [0.967, 10.105, 2.226], [0.774, 0.673, 4.135], [10.886, 5.159, 4.496], [8.832, 9.921, 4.291], [7.158, 10.467, 6.377], [7.383, 5.877, 1.319], [5.682, 0.473, 4.269], [0.485, 4.804, 1.898], [4.824, 8.369, 10.549], [4.721, 2.081, 6.405], [8.903, 0.261, 11.128], [0.147, 11.45, 11.325], [10.095, 6.651, 0.789], [6.171, 8.214, 4.61]]}}, "structure_relaxed_by_dft": {"cubic_cell_side_angstrom": 11.615, "positions_angstrom": {"B": [[3.403, 7.944, 4.858], [9.404, 3.916, 6.496], [3.453, 4.59, 6.04], [10.268, 5.408, 8.239], [7.107, 3.248, 6.06]], "K": [[9.59, 2.119, 3.748], [2.724, 10.522, 8.001], [10.562, 3.384, 10.674], [5.662, 6.237, 7.277], [10.354, 0.1, 7.728], [4.534, 3.337, 2.456], [2.658, 7.523, 1.139], [1.805, 6.565, 8.748], [6.502, 1.923, 9.231], [3.45, 11.117, 11.525], [1.044, 3.041, 6.939]], "O": [[11.037, 6.725, 4.333], [2.429, 7.146, 4.321], [3.02, 9.282, 5.052], [0.883, 4.943, 4.933], [8.744, 11.123, 3.217], [0.206, 11.068, 3.089], [11.474, 1.013, 5.313], [3.453, 4.659, 4.595], [2.264, 0.136, 4.537], [11.004, 4.39, 2.964], [8.246, 0.698, 0.917], [6.033, 4.413, 9.248], [0.911, 3.498, 0.948], [8.447, 2.949, 6.226], [9.856, 7.439, 11.05], [3.275, 8.657, 10.092], [0.909, 1.883, 2.975], [6.977, 6.762, 4.903], [0.841, 10.164, 0.59], [2.895, 1.651, 1.173], [10.218, 9.153, 4.194], [6.842, 10.136, 1.557], [11.5, 5.882, 0.839], [0.554, 8.479, 2.607], [1.874, 5.359, 2.549], [6.588, 0.071, 5.447], [7.192, 7.443, 1.253], [9.047, 1.467, 10.031], [5.434, 8.297, 3.021], [4.673, 10.911, 3.79], [7.671, 6.421, 9.969], [6.246, 9.119, 6.007], [7.546, 8.963, 3.919], [0.314, 1.092, 0.45], [7.17, 10.737, 7.926], [8.483, 8.81, 9.192], [6.342, 5.122, 0.238], [7.578, 10.929, 10.485], [9.216, 4.74, 7.55], [8.878, 5.466, 0.909], [5.035, 8.66, 0.435], [9.926, 6.743, 8.541], [2.584, 10.048, 2.518], [6.189, 2.551, 6.745], [4.24, 0.814, 7.26], [6.741, 4.219, 5.157], [6.537, 0.847, 2.896], [11.383, 4.823, 8.605], [3.671, 3.314, 6.545], [5.854, 9.166, 9.569], [9.852, 7.566, 2.096], [3.133, 5.608, 6.794], [8.673, 10.344, 5.848], [10.524, 3.972, 5.72], [10.137, 10.955, 11.258], [4.81, 1.794, 4.712], [9.08, 5.217, 4.303], [6.938, 5.201, 2.75], [5.09, 6.72, 10.198], [4.644, 7.53, 5.138], [0.771, 11.331, 9.759]], "Si": [[1.369, 1.949, 1.382], [8.963, 7.336, 9.681], [6.167, 8.656, 1.624], [6.277, 5.568, 10.25], [3.131, 10.506, 4.003], [7.586, 11.457, 2.111], [7.506, 5.387, 4.283], [10.817, 7.942, 3.343], [2.16, 5.553, 4.186], [7.272, 9.878, 9.314], [0.97, 9.992, 2.187], [0.766, 0.669, 4.081], [10.827, 5.078, 4.489], [8.803, 9.876, 4.283], [7.106, 10.439, 6.338], [7.329, 5.822, 1.305], [5.637, 0.506, 4.222], [0.514, 4.75, 1.866], [4.766, 8.296, 10.438], [4.645, 2.037, 6.378], [8.818, 0.272, 11.024], [0.129, 11.307, 11.196], [10.031, 6.618, 0.808], [6.15, 8.164, 4.585]]}}, "run_times": ["melt and quench on the learned potential PET-MAD-S 1.6 (with VASP's single points, to correct its pressure), 6 runs (97 to 103 atoms): 5,951 to 6,383 s each on 4 vCPUs (AMD EPYC).", "r²SCAN+rVV10 relaxation in VASP, 6 runs (97 to 103 atoms): 486 to 3,406 s each on 16 vCPUs (AMD EPYC).", "r²SCAN response to a field in VASP, 4 runs (97 to 103 atoms): 703 to 2,268 s each on 16 vCPUs (AMD EPYC, Intel Xeon).", "r²SCAN+rVV10 force constants in VASP, 4 runs (97 to 103 atoms): 462 to 1,414 s each on 16 vCPUs (AMD EPYC, Intel Xeon).", "r²SCAN+rVV10 elastic constants in VASP, 5 runs (97 to 103 atoms): 838 to 2,429 s each on 16 vCPUs (AMD EPYC, Intel Xeon).", "HSE06 levels in VASP, 4 runs (97 to 103 atoms): 167 to 294 s each on 16 vCPUs (AMD EPYC, Intel Xeon).", "r²SCAN optical spectrum in VASP, 4 runs (97 to 103 atoms): 600 to 1,291 s each on 16 vCPUs (AMD EPYC, Intel Xeon).", "r²SCAN response to a field in VASP (again, by damped steps, as the Born charges had missed their sum rule) (103 atoms): 3,022 s on 16 vCPUs (AMD EPYC).", "r²SCAN+rVV10 elastic constants in VASP, with no result: 1,372 s on 16 vCPUs (AMD EPYC)."]}